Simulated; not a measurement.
{"formula": "CuCoF4", "space_group": "I4/mcm", "property": "band gap and magnetic moments under pressure", "method": {"name": "r²SCAN+U (U = 2.3 eV on Co), from cells of slightly less and more volume with the shape and atoms relaxed, at 0 K", "program": "dft", "known_error": "In our tests of r²SCAN on nine mostly stiff crystals without moments, the gap's dE/d ln V was on average 1.0 eV from the measured one and its dE/dP 7 meV per GPa, though a soft crystal's error per GPa can be many times that, and those tests say nothing of a magnet's slopes."}, "notes": ["The remaining notes are on the crystal's structure and ground state.", "r²SCAN+U can choose the wrong magnetic order, or give one to a crystal that really has none."], "caution": "Some of these results are doubtful; see the notes after them.", "structure": {"cell": {"a": 5.041, "c": 9.966}, "sites": [["Cu", "4d", 0, 0.5, 0], ["Co", "4a", 0, 0, 0.25], ["F", "16l", 0.1948, 0.6948, 0.1316]], "relaxed_in": "r²SCAN+U (U = 2.3 eV on Co)", "starting_structure": "a calculated one from the Alexandria database"}, "values": {"gap_slope_with_pressure_meV_per_GPa": -3.1, "gap_slope_with_log_volume_eV": 0.37, "least_direct_gap_slope_with_log_volume_eV": 0.47, "log_moment_slope_with_log_volume": 0.07, "hydrostatic_bulk_modulus_GPa": 120}, "ground_state": {"method": "r²SCAN+U", "program": "dft", "energy_above_hull_meV_per_atom": 45, "band_gap_eV": 1.81, "magnetic_order": "ferrimagnetic"}, "notes_on_the_results": {"notes": ["With 2% less and more volume (steps of 0.02 in ln V), and the shape and atoms relaxed, in the same magnetic order, the pressure changes by +2.50 and −2.28 GPa, which is a bulk modulus of 120 GPa. Each 1% of volume changes a by 0.37% and c by 0.26%.", "The r²SCAN+U gap changes by −8 meV when squeezed and by +7 meV when stretched, so dE/d ln V is 0.37 eV and dE/dP is −3.1 meV per GPa.", "The least direct gap changes by −10 meV when squeezed and by +9 meV when stretched, so its dE/d ln V is 0.47 eV and its dE/dP is −3.9 meV per GPa.", "The integral of the spin density's size, which is 0.65 μB per atom, changes by −0.15% when squeezed and by +0.14% when stretched, so d ln m/d ln V is 0.07. The net moment doesn't change.", "In this method a strain lowers the structure's energy, so it is mechanically unstable, and these results are for it with its symmetry kept.", "A slope of under 1 eV in the volume is within the method's error, so even its sign is unsure.", "The remaining notes are on the crystal's structure and ground state.", "Another structure of this formula, one from OQMD in space group Cmmm, lies 26 meV per atom below the crystal.", "The crystal has moments on Cu, which has no U, and in our tests on such compounds the gap in r²SCAN+U was typically a third of HSE06's."]}, "run_times": {"this_property": ["r²SCAN+U relaxation in a fixed cell, 5 runs (12 atoms, 288 k-points, spin-polarised): from 10 s (1 step) to 20 s (4 steps) on 16 vCPUs (Intel Xeon), summing to 75 s.", "r²SCAN+U single point with band energies, 3 runs (12 atoms, 288 k-points, bands at 22 k-points, spin-polarised): 22 s each on 4 vCPUs (Intel Xeon), summing to 66 s.", "Together these used 24 vCPU-minutes."]}}